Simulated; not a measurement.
{"material": "monolayer MoS₂ on Au(100)", "family": "contacts to monolayer semiconductors", "design": {"channel": "MoS2", "contact": "Au", "face": "(100)"}, "system": "monolayer MoS₂ on Au(100)", "channel": "MoS₂", "contact": "Au", "contact_structure": "fcc", "contact_face": "(100)", "method": "One unstrained sheet on a slab of the contact, relaxed in r²SCAN+rVV10 by our DFT code, with 0.1 eV of Gaussian smearing, from a structure that the learned potential PET-MAD had chosen and relaxed. The free sheet's HSE06 band edges, with spin–orbit shifts from r²SCAN in VASP, are placed by the electrostatic potential at the sheet's innermost atoms. The values are the cells' weighted mean.", "check_against_measurements": {"summary": "Against published spectra of 18 monolayers on clean conductors (such as those of Bruix et al.), hole barriers were 0.20 eV off (root mean square, and 0.64 at worst), and the change from one channel to another 0.13 eV off, while three monolayer transistors' electron barriers (Xing et al. and Liu et al.) were 0.16 to 0.63 eV under the calculated ones. The change from one contact to another is much less sure: in those spectra it was 0.23 eV off, no better than predicting no change (0.20), and in devices, mostly of thicker flakes that were calculated as one sheet, it was 0.34 eV off against 0.42, a gain that rests on one laboratory's series, with only 5 of 14 large calculated changes measured at half their size or more. One more measured contact gave no result, as its relaxation didn't settle. A later comparison, with one spectrum each of MoSSe, WSSe, PtTe₂, phosphorene, arsenene and PbI₂ (such as that of Sakano et al.), was worse: their hole barriers were 0.38 eV off (0.73 for phosphorene), and a change of channel 0.41 eV, against 0.73 for predicting none. Beyond those, only the dichalcogenides of Mo and W, PtSe₂, InSe and GaSe were compared. The other properties, the metallic compounds and most of the other contacts weren't.", "properties": {"electron barrier": {"bar": "missed, with an error of 0.23 eV in a change of contact in spectra, against 0.20 for predicting no change, though it met the bar in devices and, over all the spectra, for a change of channel", "least_change_taken_as_resolved": "0.45 eV"}, "hole barrier": {"bar": "missed, with an error of 0.23 eV in a change of contact in spectra, against 0.20 for predicting no change, though it met the bar in devices and, over all the spectra, for a change of channel", "least_change_taken_as_resolved": "0.45 eV"}}, "failed": {"a barrier's change between two contacts, against spectra": "an error in a change of 0.23 eV, against a bar of 0.40 and 0.20 for predicting no change, though it beat that against devices"}}, "limits": "This is an ideal, clean and static contact to an undoped sheet, unlike a metal that is evaporated straight onto one. The free sheet's edges are moved rigidly, which leaves out the contact's screening of the gap and the mixing of their states. Barriers read from transistors can be far lower. Only Fe, Co and Ni have spin, and no charge density wave is looked for. The sheet can shift one thin slab's work function by up to about 0.3 eV.", "definitions": "The electron barrier is the sheet's conduction edge less the Fermi level, and the hole barrier the Fermi level less its valence edge. The spacing is between the two facing planes of atoms. The work of separation parts the two without letting either relax.", "free_sheet": {"lattice_A": [3.172, 3.172], "ionisation_energy_eV": 6.305, "electron_affinity_eV": 4.228}, "values": {"electron_barrier_eV": 0.65, "hole_barrier_eV": 1.428, "work_function_of_slab_underside_eV": 5.196, "vacuum_level_change_on_adding_sheet_eV": -0.306, "rigid_work_of_separation_J_per_m2": 0.723, "spacing_between_outer_planes_A": 2.682}, "cells": [{"contact_thickness": "5 planes", "contact_strains": [0.0051, -0.0328], "area_A2": 130.73, "weight": 0.5, "values": {"electron_barrier_eV": 0.652, "hole_barrier_eV": 1.426, "work_function_of_slab_underside_eV": 5.181, "vacuum_level_change_on_adding_sheet_eV": -0.288, "rigid_work_of_separation_J_per_m2": 0.728, "spacing_between_outer_planes_A": 2.68}, "largest_force_eV_per_A": 0.021, "structure_from_learned_potential": {"cell_A": [[-3.172, 10.989, 0.0], [-11.103, -2.747, 0.0], [0.0, 0.0, 28.429]], "symbols": ["Mo", "S", "S", "Mo", "S", "S", "Mo", "S", "S", "Mo", "S", "S", "Mo", "S", "S", "Mo", "S", "S", "Mo", "S", "S", "Mo", "S", "S", "Mo", "S", "S", "Mo", "S", "S", "Mo", "S", "S", "Mo", "S", "S", "Mo", "S", "S", "Mo", "S", "S", "Mo", "S", "S", "Au", "Au", "Au", "Au", "Au", "Au", "Au", "Au", "Au", "Au", "Au", "Au", "Au", "Au", "Au", "Au", "Au", "Au", "Au", "Au", "Au", "Au", "Au", "Au", "Au", "Au", "Au", "Au", "Au", "Au", "Au", "Au", "Au", "Au", "Au", "Au", "Au", "Au", "Au", "Au", "Au", "Au", "Au", "Au", "Au", "Au", "Au", "Au", "Au", "Au", "Au", "Au", "Au", "Au", "Au", "Au", "Au", "Au", "Au", "Au", "Au", "Au", "Au", "Au", "Au", "Au", "Au", "Au", "Au", "Au", "Au", "Au", "Au", "Au", "Au", "Au", "Au", "Au", "Au", "Au"], "positions_A": [[-22.224, 6.43, 19.868], [-22.245, 8.268, 21.421], [-22.223, 8.256, 18.299], [-23.82, 9.176, 19.838], [-23.825, 11.013, 21.388], [-23.805, 11.014, 18.254], [-25.394, 11.927, 19.808], [-25.398, 13.745, 21.388], [-25.375, 13.785, 18.258], [-19.049, 6.422, 19.873], [-19.051, 8.259, 21.429], [-19.064, 8.24, 18.308], [-20.644, 9.168, 19.868], [-20.64, 11.014, 21.406], [-20.646, 10.986, 18.282], [-22.227, 11.92, 19.839], [-22.217, 13.749, 21.401], [-22.217, 13.765, 18.276], [-23.803, 14.675, 19.849], [-23.813, 16.495, 21.428], [-23.801, 16.518, 18.307], [-15.873, 6.419, 19.837], [-15.874, 8.249, 21.402], [-15.888, 8.244, 18.277], [-17.47, 9.16, 19.851], [-17.461, 11.007, 21.389], [-17.484, 10.969, 18.261], [-19.053, 11.907, 19.83], [-19.033, 13.746, 21.378], [-19.05, 13.733, 18.254], [-20.631, 14.662, 19.836], [-20.62, 16.487, 21.41], [-20.637, 16.498, 18.289], [-12.698, 6.431, 19.828], [-12.717, 8.251, 21.406], [-12.696, 8.273, 18.281], [-14.296, 9.172, 19.84], [-14.309, 11.01, 21.388], [-14.3, 10.994, 18.256], [-15.885, 11.912, 19.81], [-15.878, 13.75, 21.361], [-15.873, 13.747, 18.232], [-17.459, 14.662, 19.802], [-17.453, 16.483, 21.378], [-17.449, 16.506, 18.253], [-10.741, 6.13, 15.558], [-7.979, 6.869, 15.519], [-5.22, 7.591, 15.509], [-2.432, 8.227, 15.533], [-9.88, 3.393, 15.535], [-7.127, 4.131, 15.495], [-4.372, 4.859, 15.532], [-1.573, 5.489, 15.628], [-9.057, 0.651, 15.498], [-6.302, 1.386, 15.505], [-3.541, 2.113, 15.554], [-0.741, 2.741, 15.534], [-8.318, -2.103, 15.506], [-5.561, -1.369, 15.52], [-2.801, -0.648, 15.518], [-0.005, -0.012, 15.495], [-12.491, 7.212, 13.416], [-9.715, 7.898, 13.416], [-6.939, 8.585, 13.416], [-4.164, 9.272, 13.416], [-11.698, 4.464, 13.416], [-8.922, 5.151, 13.416], [-6.146, 5.838, 13.416], [-3.371, 6.525, 13.416], [-10.905, 1.717, 13.416], [-8.129, 2.404, 13.416], [-5.353, 3.091, 13.416], [-2.578, 3.778, 13.416], [-10.112, -1.03, 13.416], [-7.336, -0.343, 13.416], [-4.56, 0.343, 13.416], [-1.784, 1.03, 13.416], [0.0, 0.0, 11.276], [-8.327, -2.06, 11.276], [-5.552, -1.374, 11.276], [-2.776, -0.687, 11.276], [-2.379, 8.242, 11.276], [-10.706, 6.181, 11.276], [-7.931, 6.868, 11.276], [-5.155, 7.555, 11.276], [-1.586, 5.495, 11.276], [-9.913, 3.434, 11.276], [-7.138, 4.121, 11.276], [-4.362, 4.808, 11.276], [-0.793, 2.747, 11.276], [-9.12, 0.687, 11.276], [-6.345, 1.374, 11.276], [-3.569, 2.06, 11.276], [-1.784, 1.03, 9.125], [-10.112, -1.03, 9.125], [-7.336, -0.343, 9.125], [-4.56, 0.343, 9.125], [-4.164, 9.272, 9.125], [-12.491, 7.212, 9.125], [-9.715, 7.898, 9.125], [-6.939, 8.585, 9.125], [-3.371, 6.525, 9.125], [-11.698, 4.464, 9.125], [-8.922, 5.151, 9.125], [-6.146, 5.838, 9.125], [-2.578, 3.778, 9.125], [-10.905, 1.717, 9.125], [-8.129, 2.404, 9.125], [-5.353, 3.091, 9.125], [-3.569, 2.06, 7.0], [-0.793, 2.747, 7.0], [-9.12, 0.687, 7.0], [-6.345, 1.374, 7.0], [-2.776, -0.687, 7.0], [0.0, 0.0, 7.0], [-8.327, -2.06, 7.0], [-5.552, -1.374, 7.0], [-5.155, 7.555, 7.0], [-2.379, 8.242, 7.0], [-10.706, 6.181, 7.0], [-7.931, 6.868, 7.0], [-4.362, 4.808, 7.0], [-1.586, 5.495, 7.0], [-9.913, 3.434, 7.0], [-7.138, 4.121, 7.0]]}, "structure_after_dft": {"cell_A": [[-3.172, 10.989, 0.0], [-11.103, -2.747, 0.0], [0.0, 0.0, 28.429]], "symbols": ["Mo", "S", "S", "Mo", "S", "S", "Mo", "S", "S", "Mo", "S", "S", "Mo", "S", "S", "Mo", "S", "S", "Mo", "S", "S", "Mo", "S", "S", "Mo", "S", "S", "Mo", "S", "S", "Mo", "S", "S", "Mo", "S", "S", "Mo", "S", "S", "Mo", "S", "S", "Mo", "S", "S", "Au", "Au", "Au", "Au", "Au", "Au", "Au", "Au", "Au", "Au", "Au", "Au", "Au", "Au", "Au", "Au", "Au", "Au", "Au", "Au", "Au", "Au", "Au", "Au", "Au", "Au", "Au", "Au", "Au", "Au", "Au", "Au", "Au", "Au", "Au", "Au", "Au", "Au", "Au", "Au", "Au", "Au", "Au", "Au", "Au", "Au", "Au", "Au", "Au", "Au", "Au", "Au", "Au", "Au", "Au", "Au", "Au", "Au", "Au", "Au", "Au", "Au", "Au", "Au", "Au", "Au", "Au", "Au", "Au", "Au", "Au", "Au", "Au", "Au", "Au", "Au", "Au", "Au", "Au", "Au"], "positions_A": [[-22.226, 6.43, 19.774], [-22.246, 8.266, 21.323], [-22.231, 8.257, 18.207], [-23.824, 9.177, 19.747], [-23.825, 11.009, 21.299], [-23.817, 11.022, 18.178], [-25.398, 11.928, 19.735], [-25.398, 13.748, 21.306], [-25.38, 13.783, 18.184], [-19.047, 6.419, 19.778], [-19.054, 8.252, 21.333], [-19.061, 8.238, 18.216], [-20.646, 9.166, 19.774], [-20.645, 11.006, 21.316], [-20.648, 10.986, 18.198], [-22.229, 11.921, 19.753], [-22.216, 13.747, 21.314], [-22.221, 13.763, 18.193], [-23.804, 14.674, 19.766], [-23.811, 16.498, 21.333], [-23.802, 16.51, 18.216], [-15.872, 6.417, 19.751], [-15.875, 8.246, 21.314], [-15.891, 8.242, 18.193], [-17.472, 9.158, 19.766], [-17.467, 11.001, 21.306], [-17.488, 10.968, 18.184], [-19.057, 11.905, 19.749], [-19.039, 13.743, 21.297], [-19.048, 13.728, 18.176], [-20.63, 14.659, 19.751], [-20.62, 16.484, 21.317], [-20.631, 16.491, 18.198], [-12.7, 6.432, 19.749], [-12.716, 8.256, 21.316], [-12.7, 8.269, 18.198], [-14.3, 9.171, 19.753], [-14.308, 11.008, 21.299], [-14.315, 10.996, 18.178], [-15.891, 11.912, 19.735], [-15.881, 13.748, 21.285], [-15.88, 13.748, 18.164], [-17.462, 14.661, 19.729], [-17.455, 16.486, 21.297], [-17.447, 16.502, 18.176], [-10.756, 6.106, 15.544], [-7.991, 6.867, 15.501], [-5.245, 7.607, 15.494], [-2.46, 8.224, 15.528], [-9.868, 3.368, 15.525], [-7.125, 4.137, 15.478], [-4.387, 4.887, 15.528], [-1.579, 5.49, 15.552], [-9.025, 0.632, 15.485], [-6.288, 1.402, 15.492], [-3.528, 2.141, 15.543], [-0.713, 2.741, 15.525], [-8.323, -2.123, 15.492], [-5.57, -1.363, 15.506], [-2.805, -0.634, 15.501], [-0.008, -0.018, 15.478], [-12.491, 7.212, 13.418], [-9.715, 7.898, 13.418], [-6.939, 8.585, 13.418], [-4.164, 9.272, 13.418], [-11.698, 4.464, 13.418], [-8.922, 5.151, 13.418], [-6.146, 5.838, 13.418], [-3.371, 6.525, 13.418], [-10.905, 1.717, 13.418], [-8.129, 2.404, 13.418], [-5.353, 3.091, 13.418], [-2.578, 3.778, 13.418], [-10.112, -1.03, 13.418], [-7.336, -0.343, 13.418], [-4.56, 0.343, 13.418], [-1.784, 1.03, 13.418], [0.0, 0.0, 11.311], [-8.327, -2.06, 11.311], [-5.552, -1.374, 11.311], [-2.776, -0.687, 11.311], [-2.379, 8.242, 11.311], [-10.706, 6.181, 11.311], [-7.931, 6.868, 11.311], [-5.155, 7.555, 11.311], [-1.586, 5.495, 11.311], [-9.913, 3.434, 11.311], [-7.138, 4.121, 11.311], [-4.362, 4.808, 11.311], [-0.793, 2.747, 11.311], [-9.12, 0.687, 11.311], [-6.345, 1.374, 11.311], [-3.569, 2.06, 11.311], [-1.784, 1.03, 9.206], [-10.112, -1.03, 9.206], [-7.336, -0.343, 9.206], [-4.56, 0.343, 9.206], [-4.164, 9.272, 9.206], [-12.491, 7.212, 9.206], [-9.715, 7.898, 9.206], [-6.939, 8.585, 9.206], [-3.371, 6.525, 9.206], [-11.698, 4.464, 9.206], [-8.922, 5.151, 9.206], [-6.146, 5.838, 9.206], [-2.578, 3.778, 9.206], [-10.905, 1.717, 9.206], [-8.129, 2.404, 9.206], [-5.353, 3.091, 9.206], [-3.569, 2.06, 7.123], [-0.793, 2.747, 7.123], [-9.12, 0.687, 7.123], [-6.345, 1.374, 7.123], [-2.776, -0.687, 7.123], [0.0, 0.0, 7.123], [-8.327, -2.06, 7.123], [-5.552, -1.374, 7.123], [-5.155, 7.555, 7.123], [-2.379, 8.242, 7.123], [-10.706, 6.181, 7.123], [-7.931, 6.868, 7.123], [-4.362, 4.808, 7.123], [-1.586, 5.495, 7.123], [-9.913, 3.434, 7.123], [-7.138, 4.121, 7.123]]}}, {"contact_thickness": "6 planes", "contact_strains": [0.0051, -0.0328], "area_A2": 130.73, "weight": 0.5, "values": {"electron_barrier_eV": 0.648, "hole_barrier_eV": 1.43, "work_function_of_slab_underside_eV": 5.21, "vacuum_level_change_on_adding_sheet_eV": -0.325, "rigid_work_of_separation_J_per_m2": 0.718, "spacing_between_outer_planes_A": 2.684}, "largest_force_eV_per_A": 0.013, "structure_from_learned_potential": {"cell_A": [[-3.172, 10.989, 0.0], [-11.103, -2.747, 0.0], [0.0, 0.0, 30.576]], "symbols": ["Mo", "S", "S", "Mo", "S", "S", "Mo", "S", "S", "Mo", "S", "S", "Mo", "S", "S", "Mo", "S", "S", "Mo", "S", "S", "Mo", "S", "S", "Mo", "S", "S", "Mo", "S", "S", "Mo", "S", "S", "Mo", "S", "S", "Mo", "S", "S", "Mo", "S", "S", "Mo", "S", "S", "Au", "Au", "Au", "Au", "Au", "Au", "Au", "Au", "Au", "Au", "Au", "Au", "Au", "Au", "Au", "Au", "Au", "Au", "Au", "Au", "Au", "Au", "Au", "Au", "Au", "Au", "Au", "Au", "Au", "Au", "Au", "Au", "Au", "Au", "Au", "Au", "Au", "Au", "Au", "Au", "Au", "Au", "Au", "Au", "Au", "Au", "Au", "Au", "Au", "Au", "Au", "Au", "Au", "Au", "Au", "Au", "Au", "Au", "Au", "Au", "Au", "Au", "Au", "Au", "Au", "Au", "Au", "Au", "Au", "Au", "Au", "Au", "Au", "Au", "Au", "Au", "Au", "Au", "Au", "Au", "Au", "Au", "Au", "Au", "Au", "Au", "Au", "Au", "Au", "Au", "Au", "Au", "Au", "Au", "Au", "Au"], "positions_A": [[-22.225, 6.432, 22.015], [-22.246, 8.269, 23.568], [-22.224, 8.257, 20.445], [-23.821, 9.177, 21.984], [-23.826, 11.014, 23.534], [-23.806, 11.016, 20.401], [-25.394, 11.928, 21.956], [-25.398, 13.746, 23.535], [-25.375, 13.786, 20.406], [-19.049, 6.423, 22.02], [-19.052, 8.259, 23.576], [-19.065, 8.24, 20.455], [-20.645, 9.168, 22.015], [-20.641, 11.014, 23.553], [-20.647, 10.987, 20.429], [-22.228, 11.921, 21.985], [-22.217, 13.75, 23.548], [-22.217, 13.766, 20.423], [-23.803, 14.676, 21.996], [-23.813, 16.496, 23.575], [-23.802, 16.52, 20.454], [-15.873, 6.42, 21.984], [-15.875, 8.249, 23.549], [-15.889, 8.245, 20.424], [-17.471, 9.16, 21.998], [-17.462, 11.007, 23.536], [-17.485, 10.969, 20.408], [-19.054, 11.907, 21.977], [-19.034, 13.747, 23.525], [-19.05, 13.734, 20.401], [-20.631, 14.662, 21.983], [-20.62, 16.487, 23.556], [-20.637, 16.499, 20.436], [-12.698, 6.432, 21.975], [-12.718, 8.252, 23.553], [-12.697, 8.274, 20.428], [-14.297, 9.173, 21.986], [-14.31, 11.011, 23.535], [-14.302, 10.994, 20.402], [-15.886, 11.912, 21.957], [-15.879, 13.751, 23.508], [-15.873, 13.748, 20.379], [-17.459, 14.662, 21.949], [-17.453, 16.484, 23.525], [-17.449, 16.507, 20.4], [-10.74, 6.133, 17.702], [-7.977, 6.869, 17.663], [-5.217, 7.589, 17.652], [-2.429, 8.228, 17.678], [-9.881, 3.395, 17.68], [-7.128, 4.131, 17.638], [-4.372, 4.857, 17.676], [-1.573, 5.489, 17.771], [-9.06, 0.653, 17.641], [-6.304, 1.385, 17.648], [-3.543, 2.111, 17.699], [-0.743, 2.741, 17.68], [-8.318, -2.101, 17.649], [-5.561, -1.37, 17.664], [-2.8, -0.65, 17.662], [-0.005, -0.012, 17.638], [-12.491, 7.212, 15.561], [-9.715, 7.898, 15.561], [-6.939, 8.585, 15.561], [-4.164, 9.272, 15.561], [-11.698, 4.464, 15.561], [-8.922, 5.151, 15.561], [-6.146, 5.838, 15.561], [-3.371, 6.525, 15.561], [-10.905, 1.717, 15.561], [-8.129, 2.404, 15.561], [-5.353, 3.091, 15.561], [-2.578, 3.778, 15.561], [-10.112, -1.03, 15.561], [-7.336, -0.343, 15.561], [-4.56, 0.343, 15.561], [-1.784, 1.03, 15.561], [0.0, 0.0, 13.418], [-8.327, -2.06, 13.418], [-5.552, -1.374, 13.418], [-2.776, -0.687, 13.418], [-2.379, 8.242, 13.418], [-10.706, 6.181, 13.418], [-7.931, 6.868, 13.418], [-5.155, 7.555, 13.418], [-1.586, 5.495, 13.418], [-9.913, 3.434, 13.418], [-7.138, 4.121, 13.418], [-4.362, 4.808, 13.418], [-0.793, 2.747, 13.418], [-9.12, 0.687, 13.418], [-6.345, 1.374, 13.418], [-3.569, 2.06, 13.418], [-1.784, 1.03, 11.275], [-10.112, -1.03, 11.275], [-7.336, -0.343, 11.275], [-4.56, 0.343, 11.275], [-4.164, 9.272, 11.275], [-12.491, 7.212, 11.275], [-9.715, 7.898, 11.275], [-6.939, 8.585, 11.275], [-3.371, 6.525, 11.275], [-11.698, 4.464, 11.275], [-8.922, 5.151, 11.275], [-6.146, 5.838, 11.275], [-2.578, 3.778, 11.275], [-10.905, 1.717, 11.275], [-8.129, 2.404, 11.275], [-5.353, 3.091, 11.275], [-3.569, 2.06, 9.124], [-0.793, 2.747, 9.124], [-9.12, 0.687, 9.124], [-6.345, 1.374, 9.124], [-2.776, -0.687, 9.124], [0.0, 0.0, 9.124], [-8.327, -2.06, 9.124], [-5.552, -1.374, 9.124], [-5.155, 7.555, 9.124], [-2.379, 8.242, 9.124], [-10.706, 6.181, 9.124], [-7.931, 6.868, 9.124], [-4.362, 4.808, 9.124], [-1.586, 5.495, 9.124], [-9.913, 3.434, 9.124], [-7.138, 4.121, 9.124], [-5.353, 3.091, 7.0], [-2.578, 3.778, 7.0], [-10.905, 1.717, 7.0], [-8.129, 2.404, 7.0], [-4.56, 0.343, 7.0], [-1.784, 1.03, 7.0], [-10.112, -1.03, 7.0], [-7.336, -0.343, 7.0], [-6.939, 8.585, 7.0], [-4.164, 9.272, 7.0], [-12.491, 7.212, 7.0], [-9.715, 7.898, 7.0], [-6.146, 5.838, 7.0], [-3.371, 6.525, 7.0], [-11.698, 4.464, 7.0], [-8.922, 5.151, 7.0]]}, "structure_after_dft": {"cell_A": [[-3.172, 10.989, 0.0], [-11.103, -2.747, 0.0], [0.0, 0.0, 30.576]], "symbols": ["Mo", "S", "S", "Mo", "S", "S", "Mo", "S", "S", "Mo", "S", "S", "Mo", "S", "S", "Mo", "S", "S", "Mo", "S", "S", "Mo", "S", "S", "Mo", "S", "S", "Mo", "S", "S", "Mo", "S", "S", "Mo", "S", "S", "Mo", "S", "S", "Mo", "S", "S", "Mo", "S", "S", "Au", "Au", "Au", "Au", "Au", "Au", "Au", "Au", "Au", "Au", "Au", "Au", "Au", "Au", "Au", "Au", "Au", "Au", "Au", "Au", "Au", "Au", "Au", "Au", "Au", "Au", "Au", "Au", "Au", "Au", "Au", "Au", "Au", "Au", "Au", "Au", "Au", "Au", "Au", "Au", "Au", "Au", "Au", "Au", "Au", "Au", "Au", "Au", "Au", "Au", "Au", "Au", "Au", "Au", "Au", "Au", "Au", "Au", "Au", "Au", "Au", "Au", "Au", "Au", "Au", "Au", "Au", "Au", "Au", "Au", "Au", "Au", "Au", "Au", "Au", "Au", "Au", "Au", "Au", "Au", "Au", "Au", "Au", "Au", "Au", "Au", "Au", "Au", "Au", "Au", "Au", "Au", "Au", "Au", "Au", "Au"], "positions_A": [[-22.226, 6.431, 21.904], [-22.247, 8.267, 23.453], [-22.231, 8.257, 20.336], [-23.824, 9.177, 21.876], [-23.825, 11.01, 23.428], [-23.818, 11.022, 20.307], [-25.4, 11.928, 21.865], [-25.398, 13.749, 23.436], [-25.38, 13.783, 20.314], [-19.048, 6.42, 21.908], [-19.055, 8.253, 23.463], [-19.061, 8.238, 20.345], [-20.647, 9.167, 21.904], [-20.646, 11.007, 23.446], [-20.648, 10.987, 20.326], [-22.229, 11.922, 21.882], [-22.217, 13.748, 23.443], [-22.222, 13.764, 20.322], [-23.804, 14.675, 21.896], [-23.812, 16.499, 23.463], [-23.802, 16.511, 20.345], [-15.873, 6.418, 21.88], [-15.876, 8.247, 23.443], [-15.892, 8.244, 20.322], [-17.473, 9.158, 21.896], [-17.468, 11.002, 23.436], [-17.488, 10.969, 20.314], [-19.058, 11.906, 21.878], [-19.04, 13.743, 23.426], [-19.049, 13.729, 20.305], [-20.632, 14.66, 21.88], [-20.62, 16.485, 23.446], [-20.632, 16.492, 20.327], [-12.701, 6.433, 21.878], [-12.716, 8.257, 23.446], [-12.7, 8.27, 20.326], [-14.3, 9.171, 21.882], [-14.309, 11.009, 23.428], [-14.316, 10.996, 20.307], [-15.891, 11.914, 21.865], [-15.882, 13.749, 23.415], [-15.881, 13.749, 20.293], [-17.462, 14.662, 21.859], [-17.455, 16.487, 23.426], [-17.447, 16.503, 20.305], [-10.757, 6.104, 17.668], [-7.993, 6.867, 17.626], [-5.246, 7.608, 17.62], [-2.461, 8.223, 17.655], [-9.868, 3.366, 17.651], [-7.125, 4.138, 17.603], [-4.386, 4.888, 17.654], [-1.578, 5.49, 17.67], [-9.023, 0.63, 17.61], [-6.286, 1.402, 17.617], [-3.527, 2.143, 17.668], [-0.712, 2.742, 17.65], [-8.323, -2.126, 17.617], [-5.571, -1.362, 17.63], [-2.806, -0.632, 17.626], [-0.008, -0.019, 17.603], [-12.491, 7.212, 15.541], [-9.715, 7.898, 15.541], [-6.939, 8.585, 15.541], [-4.164, 9.272, 15.541], [-11.698, 4.464, 15.541], [-8.922, 5.151, 15.541], [-6.146, 5.838, 15.541], [-3.371, 6.525, 15.541], [-10.905, 1.717, 15.541], [-8.129, 2.404, 15.541], [-5.353, 3.091, 15.541], [-2.578, 3.778, 15.541], [-10.112, -1.03, 15.541], [-7.336, -0.343, 15.541], [-4.56, 0.343, 15.541], [-1.784, 1.03, 15.541], [0.0, 0.0, 13.438], [-8.327, -2.06, 13.438], [-5.552, -1.374, 13.438], [-2.776, -0.687, 13.438], [-2.379, 8.242, 13.438], [-10.706, 6.181, 13.438], [-7.931, 6.868, 13.438], [-5.155, 7.555, 13.438], [-1.586, 5.495, 13.438], [-9.913, 3.434, 13.438], [-7.138, 4.121, 13.438], [-4.362, 4.808, 13.438], [-0.793, 2.747, 13.438], [-9.12, 0.687, 13.438], [-6.345, 1.374, 13.438], [-3.569, 2.06, 13.438], [-1.784, 1.03, 11.334], [-10.112, -1.03, 11.334], [-7.336, -0.343, 11.334], [-4.56, 0.343, 11.334], [-4.164, 9.272, 11.334], [-12.491, 7.212, 11.334], [-9.715, 7.898, 11.334], [-6.939, 8.585, 11.334], [-3.371, 6.525, 11.334], [-11.698, 4.464, 11.334], [-8.922, 5.151, 11.334], [-6.146, 5.838, 11.334], [-2.578, 3.778, 11.334], [-10.905, 1.717, 11.334], [-8.129, 2.404, 11.334], [-5.353, 3.091, 11.334], [-3.569, 2.06, 9.232], [-0.793, 2.747, 9.232], [-9.12, 0.687, 9.232], [-6.345, 1.374, 9.232], [-2.776, -0.687, 9.232], [0.0, 0.0, 9.232], [-8.327, -2.06, 9.232], [-5.552, -1.374, 9.232], [-5.155, 7.555, 9.232], [-2.379, 8.242, 9.232], [-10.706, 6.181, 9.232], [-7.931, 6.868, 9.232], [-4.362, 4.808, 9.232], [-1.586, 5.495, 9.232], [-9.913, 3.434, 9.232], [-7.138, 4.121, 9.232], [-5.353, 3.091, 7.146], [-2.578, 3.778, 7.146], [-10.905, 1.717, 7.146], [-8.129, 2.404, 7.146], [-4.56, 0.343, 7.146], [-1.784, 1.03, 7.146], [-10.112, -1.03, 7.146], [-7.336, -0.343, 7.146], [-6.939, 8.585, 7.146], [-4.164, 9.272, 7.146], [-12.491, 7.212, 7.146], [-9.715, 7.898, 7.146], [-6.146, 5.838, 7.146], [-3.371, 6.525, 7.146], [-11.698, 4.464, 7.146], [-8.922, 5.151, 7.146]]}}], "run_times": ["starting structure from the learned potential PET-MAD, 2 runs (125 to 141 atoms): 53 to 66 s each on 16 vCPUs (AMD EPYC).", "r²SCAN+rVV10 relaxation in our DFT code, 2 runs (125 to 141 atoms): 1,563 to 1,847 s each on 60 vCPUs (AMD EPYC, Intel Xeon).", "r²SCAN+rVV10 single point in our DFT code, 2 runs (125 to 141 atoms): 302 to 392 s each on 60 vCPUs (AMD EPYC, Intel Xeon).", "r²SCAN+rVV10 single points on the whole and its two parts in our DFT code, 2 runs (125 to 141 atoms): 158 to 281 s each on 60 vCPUs (AMD EPYC)."]}